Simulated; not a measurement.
{"formula": "CaCuO2", "space_group": "Cmcm", "property": "magnetic ground state among collinear orders", "method": {"name": "r²SCAN", "program": "dft", "known_error": "On insulators without a U in our tests, it told rightly whether a magnet has a net moment or is an antiferromagnet in 124 of 135, missed measured ordered moments by 0.4 μB on average, and gave an order to 9 of 22 that really have none. Its competing phases and elements may have used one too. Put on one zero, their energies agreed within 0.13 meV per atom in nine of ten, but about one magnetic run in fifty ended in another state."}, "notes": ["The moments are spins alone, and a site's is that within a sphere whose radius is about 0.4 of its atom's shortest bond.", "A label such as O1 counts that element's sites, in the structure's order."], "caution": "Some of these results are doubtful; see the notes after them.", "values": {"magnetic_order": "antiferromagnetic", "kind_of_order_is_decided_in_this_method": true, "net_moment_μB_per_formula_unit": 0.0, "site_moments_μB": {"Cu": [0.51, -0.51], "O1": [0.07, -0.07], "O2": [0.06, -0.06]}, "list_of_orders": [{"order": "the ground state's order (spins opposed in half of the Cu–Cu pairs at 2.76 Å, all at 3.31 Å and all at 3.83 Å)", "energy_meV_per_magnetic_atom": -98}, {"order": "spins opposed in half of the Cu–Cu pairs at 2.76 Å, none at 3.31 Å and all at 3.83 Å", "energy_meV_per_magnetic_atom": -97}, {"order": "no moments", "energy_meV_per_magnetic_atom": 0}]}, "structure": {"cell": {"a": 3.304, "b": 15.786, "c": 3.823}, "sites": [["Ca", "4c", 0, 0.1718, 0.25], ["Cu", "4c", 0, 0.4374, 0.25], ["O", "4c", 0, 0.3168, 0.25], ["O", "4c", 0, 0.5591, 0.25]], "relaxed_in": "r²SCAN", "starting_structure": "a calculated one from the Alexandria database"}, "ground_state": {"method": "r²SCAN", "program": "dft", "energy_above_hull_meV_per_atom": 19}, "notes_on_the_results": {"notes": ["By their coarse meshes of k-points, the list's energies can be several meV off.", "Another structure of this formula, one from the Materials Project in space group P4/mmm, lies 11 meV per atom below the crystal.", "Spins are opposed in half of the Cu–Cu pairs at 2.75 Å and in all at 3.30 Å. The spins form (111) layers 0.9 to 1.5 Å apart, two up and two down. The pairs that O bridges at over 140° are Cu–O–Cu at 3.82 Å (177°), all opposed.", "This is the lowest state found from 11 collinear starts. The list's distances and energies, per Cu, are from rougher runs with fewer k-points, on the structure relaxed from parallel spins. With the two compared states relaxed and with the full k-points, this state lies 101 meV per Cu below the state without moments. In the list, the state at 0 is a metal.", "Without a U, the gap in r²SCAN of a compound with moments on an open d shell can be several times too narrow."]}}